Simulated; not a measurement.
{"formula": "Pd7BiP2", "space_group": "I4/mmm", "property": "plasma frequency and Fermi velocity", "method": {"name": "r²SCAN", "program": "The DFT code and BoltzTraP2 26.3.1", "known_error": "In our tests on 28 metals, its plasma frequencies missed the measured ones by 13% in the median and were mostly too high, most of all in the magnets Fe and FeSn, at 1.7 and 2.6 times the measured."}, "notes": ["BoltzTraP2 interpolated the bands from 2044 irreducible k-points. The sums over the Fermi surface are at 300 K, without spin–orbit coupling. The plasma frequency is Drude's, unscreened. All electrons are taken to have one mean free path λ, which isn't calculated. Correlations that make electrons heavier are left out."], "structure": {"cell": {"a": 4.022, "c": 19.907}, "sites": [["Pd", "2a", 0, 0, 0], ["Pd", "4d", 0, 0.5, 0.25], ["Pd", "8g", 0, 0.5, 0.1106], ["Bi", "2b", 0, 0, 0.5], ["P", "4e", 0, 0, 0.175]], "relaxed_in": "r²SCAN", "starting_structure": "a calculated one from the Alexandria database"}, "values": {"plasma_frequency_eV": 4.2, "rms_fermi_velocity_1e5_m_per_s": 4.74, "resistivity_times_mean_free_path_1e-16_ohm_m2": 14.3, "lowest_plasma_frequency_eV": 1.63, "highest_plasma_frequency_eV": 5.01, "resistivity_times_mean_free_path_along_best_axis_1e-16_ohm_m2": 10.0, "resistivity_times_mean_free_path_along_worst_axis_1e-16_ohm_m2": 98.2}, "ground_state": {"method": "r²SCAN", "program": "dft", "energy_above_hull_meV_per_atom": 46, "magnetic_order": "none"}, "notes_on_the_results": {"notes": ["The plasma frequency is 5.01 eV in the ab plane and 1.63 along c, with a root mean square of 4.20. On their own k-mesh, these sums have 0.48 states per eV and atom at the Fermi level.", "The resistivity times λ is 10.0 × 10⁻¹⁶ Ω m² in the ab plane and 98.2 along c, with a harmonic mean of 14.3."]}, "run_times": {"this_property": ["r²SCAN single point with band energies (10 atoms, 288 k-points, bands at 60 k-points): 19 s on 4 vCPUs (AMD EPYC).", "r²SCAN single point with band energies, 9 runs (10 atoms, 288 k-points): from 12 s (bands at 157 k-points) to 36 s (bands at 918 k-points) on 16 vCPUs, summing to 3.4 min.", "BoltzTraP2, band interpolation and Boltzmann transport, 5 runs (10 atoms, 8 bands): from 5 s (60 irreducible k-points) to 49 s (2,044 irreducible k-points) on 4 vCPUs (Intel Xeon), summing to 79 s.", "Together these used 61 vCPU-minutes."]}}